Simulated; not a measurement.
{"formula": "Ag2MnGeTe4", "space_group": "Pmn2_1", "property": "magnetic ground state among collinear orders", "method": {"name": "r²SCAN+rVV10", "program": "dft", "known_error": "On insulators without a U in our tests, it told rightly whether a magnet has a net moment or is an antiferromagnet in 124 of 135, missed measured ordered moments by 0.4 μB on average, and gave an order to 9 of 22 that really have none. Its competing phases and elements may have used any of our builds. Put on one zero, their energies agreed within 0.13 meV per atom in nine of ten, but about one magnetic run in fifty ended in another state."}, "notes": ["The moments are spins alone, and a site's is that within a sphere whose radius is about 0.4 of its atom's shortest bond.", "The values with spin–orbit coupling rest on a further run, with no atom moved and the spins started along c. All the others leave it out.", "Without a U, the gap in r²SCAN+rVV10 of a compound with moments on an open d shell can be several times too narrow."], "caution": "Some of these results are doubtful; see the notes after them.", "values": {"magnetic_order": "antiferromagnetic", "kind_of_order_is_decided_in_this_method": true, "net_moment_μB_per_formula_unit": 0.0, "site_moments_μB": {"Mn": [4.33, -4.33]}, "with_spin_orbit": {"sizes_of_spin_moments_μB": {"Mn": 4.33}}, "without_it_on_the_same_k_points": {"sizes_of_spin_moments_μB": {"Mn": 4.33}}, "list_of_orders": [{"order": "the ground state's order (spins opposed in half of the Mn–Mn pairs at 6.16 Å, all at 7.32 Å and none at 7.70 Å)", "energy_meV_per_magnetic_atom": -12.8}, {"order": "spins opposed in half of the Mn–Mn pairs at 6.16 Å, none at 7.32 Å and none at 7.70 Å", "energy_meV_per_magnetic_atom": -11.3}, {"order": "spins opposed in half of the Mn–Mn pairs at 6.16 Å, none at 7.32 Å and all at 7.70 Å", "energy_meV_per_magnetic_atom": -10.8}, {"order": "spins opposed in half of the Mn–Mn pairs at 6.16 Å, all at 7.32 Å and all at 7.70 Å", "energy_meV_per_magnetic_atom": -8.4}, {"order": "spins opposed in all of the Mn–Mn pairs at 6.16 Å, none at 7.32 Å and all at 7.70 Å", "energy_meV_per_magnetic_atom": -7.9}, {"order": "parallel spins", "energy_meV_per_magnetic_atom": 0}]}, "structure": {"cell": {"a": 8.718, "b": 7.702, "c": 7.315}, "sites": [["Ag", "4b", 0.2451, 0.1793, 0], ["Mn", "2a", 0, 0.3468, 0.4777], ["Ge", "2a", 0, 0.6669, 0.984], ["Te", "2a", 0, 0.3556, 0.8507], ["Te", "2a", 0, 0.6714, 0.3403], ["Te", "4b", 0.243, 0.8368, 0.874]], "relaxed_in": "r²SCAN+rVV10", "starting_structure": "a calculated one from the Alexandria database"}, "ground_state": {"method": "r²SCAN+rVV10", "program": "dft", "energy_above_hull_meV_per_atom": 31}, "notes_on_the_results": {"notes": ["By their coarse meshes of k-points, the list's energies can be several meV off.", "Spins are opposed in half of the Mn–Mn pairs at 6.16 Å and in all at 7.32 Å. The spins form alternating (101) layers, 5.6 Å apart. With its spins parallel, the net moment is 5.00 μB per formula unit, which counts the spin outside the spheres too.", "This is the lowest state found from eight collinear starts. The list's distances and energies, per Mn, are from rougher runs with fewer k-points, on the structure relaxed from parallel spins. With the full k-points, and relaxed only where that promised a gain, this state lies 12.3 meV per Mn below parallel spins. Relaxing this order promised next to no gain, so its structure is the one to which the parallel start relaxed. The list leaves out further states, from −6.5 up.", "The ground state's band edges weren't searched for again with spin–orbit coupling, so its gap with that may be too wide."]}}